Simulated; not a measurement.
{"formula": "AgAu3Al", "space_group": "P2_1/c", "property": "relaxed structure and formation energy", "method": {"name": "r²SCAN", "program": "dft", "known_error": "On alloys and other crystals with few anions or none in our tests, it missed measured formation enthalpies by 0.05 eV per atom and volumes by 1.5% on average. Its competing phases and elements may have used any of our builds. Put on one zero, their energies agreed within 0.13 meV per atom in nine of ten, but about one magnetic run in fifty ended in another state."}, "notes": ["The values with spin–orbit coupling rest on a further run, with no atom moved. All the others leave it out.", "The hull is built from a list of measured and predicted phases of these elements, in the same method. Most of those were relaxed by a learned potential and then loosely by DFT, which in a few left the potential's cell as it was.", "In our tests the cohesive energies of 22 transition metals missed by 0.4 eV per atom on average, and a compound carries its elements' errors in proportion.", "The states at the Fermi level are averaged over about 0.1 eV.", "A label such as Au1 counts that element's sites, in the structure's order.", "The formation energy is relative to fcc Ag, fcc Au and fcc Al.", "Our list of phases has no other structure of this formula, so none was compared."], "values": {"formation_energy_eV_per_atom": -0.174, "energy_above_hull_meV_per_atom": 52, "cohesive_energy_eV_per_atom": 3.52, "band_gap_eV": 0.0, "states_at_fermi_level_per_eV_per_atom": 0.28, "unenhanced_sommerfeld_coefficient_mJ_per_K2_per_mol_of_atoms": 0.66, "density_g_per_cm3": 13.53, "volume_Å3_per_atom": 17.81, "magnetic_order": "none", "formation_energy_with_spin_orbit_eV_per_atom": -0.181, "band_gap_with_spin_orbit_eV": 0.0, "states_at_fermi_level_with_spin_orbit_per_eV_per_atom": 0.28, "dimensions_of_bonding": 3, "is_polar": false, "nearest_neighbours_Å": {"Au–Al": 2.56, "Ag–Al": 2.79}, "neighbours": {"Ag": "3 Al (1 at 2.79, 1 at 3.05 and 1 at 3.35 Å) and 9 Au at 2.86 to 3.05 Å", "Au1": "1 Al at 2.59 Å, 7 Au at 2.75 to 3.26 Å and 3 Ag (2 at 2.86 and 1 at 2.97 Å)", "Au2": "2 Al at 2.57 and 2.69 Å, 6 Au at 2.81 to 3.26 Å and 3 Ag (1 at 2.88, 1 at 2.93 and 1 at 3.01 Å)", "Au3": "3 Al (1 at 2.56, 1 at 2.57 and 1 at 2.66 Å), 5 Au at 2.81 to 3.11 Å and 3 Ag (1 at 2.87, 1 at 2.88 and 1 at 3.05 Å)", "Al": "6 Au at 2.56 to 2.69 Å, 3 Ag (1 at 2.79, 1 at 3.05 and 1 at 3.35 Å) and 1 Al at 3.23 Å"}, "shortest_distances_of_other_pairs_Å": {"Ag–Ag": 3.93}, "lowest_mixture_of_other_formulas": [{"formula": "AgAu", "space_group": "P4/mmm", "share_of_atoms": 0.4, "formation_energy_eV_per_atom": -0.079, "structure_is_by_analogy": true}, {"formula": "Au7Al4", "space_group": "P2_1/m", "share_of_atoms": 0.4, "formation_energy_eV_per_atom": -0.349, "structure_is_from": "our own calculations"}, {"formula": "Au8Al3", "space_group": "R-3c", "share_of_atoms": 0.2, "formation_energy_eV_per_atom": -0.274, "structure_is_from": "the Materials Project"}], "energy_above_that_mixture_meV_per_atom": 52}, "structure": {"cell": {"a": 7.216, "b": 6.556, "c": 8.02, "beta": 110.16}, "sites": [["Ag", "4e", 0.2148, 0.0211, 0.2307], ["Au", "4e", 0.0657, 0.694, 0.9851], ["Au", "4e", 0.2024, 0.051, 0.8625], ["Au", "4e", 0.3807, 0.1057, 0.6041], ["Al", "4e", 0.4349, 0.708, 0.5722]], "relaxed_in": "r²SCAN", "before_relaxation": {"source": "a calculated one from the Alexandria database", "space_group": "P2_1/c", "cell": {"a": 7.248, "b": 6.639, "c": 8.047, "beta": 109.34}, "sites": [["Ag", "4e", 0.2135, 0.027, 0.23], ["Au", "4e", 0.0662, 0.6946, 0.9941], ["Au", "4e", 0.2026, 0.0462, 0.8591], ["Au", "4e", 0.3824, 0.1065, 0.6012], ["Al", "4e", 0.4331, 0.7062, 0.5756]]}}, "notes_on_the_results": {"notes": ["DFT reaches this structure both by itself and after a learned potential has taken the relaxation's first steps. No distortion of lower symmetry was looked for, except any that an order of spins or orbitals brings, so the crystal may be unstable against one.", "No lower state came from starting with parallel spins.", "Its electrons could fill whole bands, but these overlap the next by at least 1.11 eV."]}, "run_times": {"relaxation_and_ground_state": ["The learned potential PET-MAD, first guess at the structure, which DFT may not use (20 atoms): 17 s on 4 vCPUs (AMD EPYC).", "r²SCAN single point, 2 runs (20 atoms, 24 k-points, spin-polarised): 16 to 58 s each on 4 vCPUs.", "r²SCAN single point, 4 runs (20 atoms): from 13 s (96 k-points, light settings) to 28 s (96 k-points, spin-polarised, light settings) on 16 vCPUs, summing to 79 s.", "r²SCAN relaxation, 3 runs (20 atoms): from 20 s (40 k-points, 5 steps) to 96 s (256 k-points, 5 steps) on 16 vCPUs, summing to 2.6 min.", "r²SCAN single point with band energies (20 atoms, 150 k-points, bands at 207 k-points): 80 s on 16 vCPUs (Intel Xeon).", "r²SCAN single point with density of states (20 atoms, 64 k-points, 512-point k-mesh for the density of states): 46 s on 16 vCPUs (Intel Xeon).", "r²SCAN+SOC single point with density of states (20 atoms, 64 k-points, 512-point k-mesh for the density of states): 2.5 min on 16 vCPUs (Intel Xeon).", "Together these used 2.4 vCPU-hours."]}}